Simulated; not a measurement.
{"material": "amorphous SiO₂/largely crystalline HfO₂ with an oxide layer of 75% Sc and 25% C", "family": "dipole layers between amorphous silica and largely crystalline hafnia", "design": {"dopant": "Sc", "codopant": "C", "share": 25}, "added_cations_1e14_per_cm2": {"C": 1.81, "Sc": 5.44}, "method": "Learned potentials made this structure. NEP89 quenched the two films, and PET-MAD relaxed them, and then, with every mass set to 25 u, melted the middle of the stack at 5000 K, held it at 3200 K for 4.5 ps, cooled it to 1400 K in 9 ps and then to 100 K, and relaxed it. r²SCAN at 500 eV (PAW, Γ point, dipole correction) then relaxed it for up to 12 steps, towards 0.12 eV/Å. Atoms tagged 0 stayed where the potentials put them, and those tagged 2 moved as one body. The undoped stacks' and crystalline oxides' values were calculated beforehand in the DFT code, with the same PAW files. A threshold shift is the vacuum step of a blank, which is the same stack with a layer of HfO₂, less this stack's. In trials with C alone, no chain of bonds joined the silica to the hafnia in 12 of 16 cells. The shift of such a cell is that of two separate faces with the oxide between them, and not of a bonded gate stack. About half of the carbon was free CO₂.", "check_against_measurements": "This method missed its check: for six elements, differences between mean shifts were 0.32 V off, where 0.25 was allowed and predicting no change gives 0.44. That supports a large change's direction, and not its size. The other quantities are unchecked. No measured shift was compared for C. Measured with Sc alone, in other stacks: −0.05 V for a whole film of its oxide, with fixed charge taken out (Adachi et al., ECS Transactions 11(4), 157, 2007).", "limits": "There is no silicon channel, gate metal or fixed charge, and the layer was put at the interface by hand. The potentials have no explicit long-range electrostatics. PET-MAD's energies favour large dipoles more than r²SCAN's do, so it probably exaggerates differences between layers. The slab's free faces can set its gap. The melt's height is fixed by an assumed volume for each oxide, which the added thickness mostly repeats.", "note": "This is one small glass. Its step scatters from glass to glass by 0.6 to 1.2 V, depending on the layer, so only the mean of many is a prediction. A state's shares are as the DFT code divides it among the atoms, and another division would give other shares.", "zero_of_the_shifts": "The blank only adds HfO₂ to HfO₂, which should shift nothing, yet its vacuum step lies 0.26 ± 0.05 V from that of the stack with no layer, for an unknown cause. So the zero of these shifts is unsure by about that much, and those from the blank were mostly more negative than the measured ones. This layer's mean shift is negative from the blank and positive from the stack with no layer, so the calculation doesn't show which way it moves a threshold.", "threshold_shift_of_all_cells_V": {"mean": -0.112, "standard_error": 0.085, "cells": 128, "mean_from_the_stack_with_no_layer": 0.152}, "r2SCAN": {"vacuum_step_hafnia_less_silica_eV": -1.028, "slab_gap_eV": 4.21, "highest_filled_state_shares": {"O": 0.95, "Si": 0.0, "Hf": 0.03, "Sc": 0.03, "C": 0.0}, "lowest_empty_state_shares": {"O": 0.4, "Si": 0.0, "Hf": 0.6, "Sc": 0.01, "C": 0.0}, "threshold_shift_V": -0.649, "largest_force_left_eV_per_angstrom": 0.831, "dopants": {"C": {"effective_coordination_number": 2.46, "oxygen_bond_angstrom": 1.216, "share_of_its_oxygens_on_Si": 0.0, "share_of_its_oxygens_on_Hf": 0.6}, "Sc": {"effective_coordination_number": 4.82, "oxygen_bond_angstrom": 2.075, "share_of_its_oxygens_on_Si": 0.09, "share_of_its_oxygens_on_Hf": 0.82}}, "Si_O_Si_bridges": 47, "oxygens_on_one_Si": 2, "O_O_bonds": 0}, "structure_from_the_learned_potentials": {"cell_angstrom": [10.5, 10.5, 29.0], "elements": "O O O O Si O O Si Si Si O O Si O O O O Si Si O O O O O Si Si O Si O O O O O Si Si Si O Si Si Si Si O O O O O O Si O O O O O O O O O O Si Si Si O O Si O O Si O O O Si O O O Hf O O Hf O O O Hf O O Hf O Hf Hf O O O O Hf Hf Hf O O O Hf Hf O O O O O O O Hf Hf Hf Hf O O Hf Hf O O O O Hf O O Hf Hf O Hf O Hf O O O Hf O O O O O O Hf O O O O O O O Sc O C O O O O Sc Sc Sc C O O O Sc Sc O O O", "tags": "010010111110011101101110100110101000000001110010011010100001000001101110212112121222212221121112211222222211111112221111121121121212121222221211111111111111111111111", "positions_angstrom": [[6.782, 2.084, 7.387], [9.438, 8.43, 10.432], [2.41, 1.189, 8.184], [6.141, 0.869, 5.148], [1.264, 6.476, 12.18], [6.708, 7.78, 6.416], [5.424, 7.285, 12.224], [9.278, 1.125, 11.802], [10.37, 5.141, 9.701], [6.547, 8.352, 11.721], [2.398, 3.209, 11.799], [4.824, 8.987, 5.268], [7.979, 6.825, 6.834], [4.871, 2.038, 11.872], [4.556, 6.088, 9.951], [0.248, 3.604, 10.105], [10.348, 5.186, 8.069], [2.479, 0.373, 9.581], [8.443, 7.343, 9.73], [9.706, 1.882, 7.79], [1.435, 1.194, 10.486], [6.967, 7.778, 10.253], [8.903, 5.812, 10.106], [5.014, 4.557, 7.584], [5.25, 0.683, 10.999], [10.426, 5.354, 6.454], [1.465, 5.712, 6.002], [1.037, 2.625, 11.133], [2.077, 9.345, 9.252], [2.702, 5.34, 8.28], [0.281, 7.768, 12.513], [10.083, 3.88, 5.897], [8.036, 1.386, 12.766], [9.359, 0.531, 8.624], [7.016, 2.098, 5.774], [4.957, 0.007, 5.876], [5.346, 5.989, 5.326], [6.513, 0.741, 8.244], [1.21, 9.049, 7.908], [5.143, 7.518, 5.936], [9.977, 2.309, 6.243], [0.892, 5.973, 10.661], [9.837, 10.178, 12.508], [10.428, 2.208, 12.243], [9.336, 6.486, 5.958], [7.905, 10.429, 8.263], [3.853, 0.21, 10.371], [2.366, 6.455, 7.153], [0.948, 1.643, 5.908], [5.931, 9.878, 11.725], [6.172, 1.147, 9.764], [7.331, 5.355, 7.023], [9.115, 6.61, 16.05], [8.602, 1.874, 5.434], [4.055, 3.546, 9.811], [1.222, 7.476, 7.698], [6.362, 3.542, 5.374], [3.753, 7.246, 6.799], [2.174, 0.802, 6.588], [4.321, 6.27, 11.572], [5.979, 4.816, 6.304], [10.334, 9.829, 8.183], [5.356, 10.391, 7.473], [4.13, 4.898, 8.901], [1.809, 9.721, 6.56], [2.865, 6.838, 11.999], [3.979, 3.349, 11.432], [3.577, 0.885, 5.768], [9.227, 0.927, 10.207], [4.516, 4.721, 12.144], [9.527, 8.632, 12.035], [8.545, 7.534, 8.154], [7.667, 5.597, 22.026], [0.18, 4.702, 19.141], [2.415, 6.716, 22.323], [2.108, 3.497, 17.839], [5.94, 6.942, 20.169], [9.417, 1.464, 22.324], [7.374, 9.373, 17.862], [7.665, 8.123, 21.834], [5.76, 7.367, 15.859], [4.165, 4.132, 23.423], [4.157, 2.876, 21.84], [5.916, 8.088, 23.786], [2.415, 1.467, 22.324], [7.778, 1.35, 18.266], [5.917, 6.714, 22.318], [4.165, 9.381, 23.421], [2.418, 5.282, 23.852], [0.647, 8.315, 15.29], [2.194, 9.419, 19.539], [0.662, 8.122, 21.836], [7.627, 8.248, 19.665], [2.348, 0.404, 18.233], [4.178, 3.097, 19.727], [5.919, 5.28, 23.846], [0.664, 2.873, 21.842], [4.126, 6.642, 18.339], [5.906, 0.276, 18.358], [5.916, 1.465, 22.322], [9.416, 2.837, 23.794], [2.413, 8.089, 23.792], [5.916, 0.029, 23.849], [2.417, 0.031, 23.85], [4.165, 0.35, 22.03], [7.665, 2.872, 21.838], [7.891, 4.305, 18.36], [9.368, 5.628, 17.839], [7.604, 2.836, 19.703], [0.838, 2.94, 19.732], [4.148, 8.203, 19.691], [5.887, 9.417, 19.935], [9.554, 9.43, 19.17], [0.665, 9.378, 23.421], [7.666, 9.377, 23.419], [9.416, 0.027, 23.851], [4.812, 3.94, 17.806], [2.336, 6.956, 20.152], [4.235, 9.383, 17.965], [9.191, 0.126, 17.494], [9.328, 7.024, 20.204], [7.666, 0.348, 22.032], [2.142, 5.528, 18.388], [4.294, 2.444, 16.539], [9.415, 8.086, 23.789], [0.556, 8.136, 19.718], [2.657, 4.314, 20.064], [7.667, 4.131, 23.419], [5.933, 1.613, 20.082], [9.415, 5.28, 23.848], [8.541, 9.668, 15.727], [0.666, 4.129, 23.425], [2.422, 1.621, 20.128], [5.915, 2.84, 23.79], [5.179, 3.622, 14.733], [0.666, 0.346, 22.031], [0.668, 5.595, 22.032], [2.414, 2.84, 23.796], [9.418, 6.714, 22.319], [4.157, 8.125, 21.836], [9.452, 2.17, 20.24], [4.165, 5.599, 22.031], [9.716, 1.481, 15.873], [0.584, 6.95, 18.099], [7.045, 4.642, 13.817], [7.602, 6.855, 18.155], [0.634, 6.199, 15.348], [2.538, 1.559, 16.184], [1.405, 9.028, 15.988], [7.97, 8.352, 12.592], [0.901, 9.777, 16.962], [5.683, 1.137, 16.433], [5.911, 4.154, 20.103], [3.976, 7.626, 16.507], [0.81, 2.669, 16.5], [8.884, 0.519, 14.415], [6.118, 4.138, 14.258], [2.464, 6.164, 16.374], [0.503, 1.439, 18.212], [0.029, 4.54, 16.439], [7.579, 7.895, 16.304], [6.026, 5.475, 18.649], [1.03, 5.572, 13.481], [2.665, 9.081, 15.815], [4.098, 1.481, 18.342]]}, "structure_after_r2SCAN": {"cell_angstrom": [10.5, 10.5, 29.0], "elements": "O O O O Si O O Si Si Si O O Si O O O O Si Si O O O O O Si Si O Si O O O O O Si Si Si O Si Si Si Si O O O O O O Si O O O O O O O O O O Si Si Si O O Si O O Si O O O Si O O O Hf O O Hf O O O Hf O O Hf O Hf Hf O O O O Hf Hf Hf O O O Hf Hf O O O O O O O Hf Hf Hf Hf O O Hf Hf O O O O Hf O O Hf Hf O Hf O Hf O O O Hf O O O O O O Hf O O O O O O O Sc O C O O O O Sc Sc Sc C O O O Sc Sc O O O", "tags": "010010111110011101101110100110101000000001110010011010100001000001101110212112121222212221121112211222222211111112221111121121121212121222221211111111111111111111111", "positions_angstrom": [[6.782, 2.084, 7.387], [9.436, 8.432, 10.414], [2.41, 1.189, 8.184], [6.141, 0.869, 5.148], [1.321, 6.492, 11.914], [6.708, 7.78, 6.416], [5.457, 7.262, 12.213], [9.317, 1.048, 11.846], [10.395, 5.186, 9.677], [6.562, 8.342, 11.694], [2.45, 3.054, 11.852], [4.824, 8.987, 5.268], [7.979, 6.825, 6.834], [4.936, 2.052, 11.858], [4.625, 6.082, 9.914], [0.328, 3.697, 10.175], [10.348, 5.186, 8.069], [2.457, 0.386, 9.59], [8.455, 7.335, 9.731], [9.706, 1.882, 7.79], [1.386, 1.213, 10.448], [6.966, 7.768, 10.225], [8.923, 5.811, 10.124], [5.014, 4.557, 7.584], [5.248, 0.678, 10.994], [10.426, 5.354, 6.454], [1.465, 5.712, 6.002], [1.036, 2.628, 11.169], [2.087, 9.354, 9.243], [2.702, 5.34, 8.28], [0.278, 7.641, 12.435], [10.083, 3.88, 5.897], [8.038, 1.238, 12.785], [9.359, 0.531, 8.624], [7.016, 2.098, 5.774], [4.957, 0.007, 5.876], [5.346, 5.989, 5.326], [6.513, 0.741, 8.244], [1.21, 9.049, 7.908], [5.143, 7.518, 5.936], [9.977, 2.309, 6.243], [0.969, 6.186, 10.352], [9.894, 10.109, 12.47], [10.414, 2.192, 12.247], [9.336, 6.486, 5.958], [7.905, 10.429, 8.263], [3.822, 0.253, 10.404], [2.366, 6.455, 7.153], [0.948, 1.643, 5.908], [5.915, 9.855, 11.697], [6.15, 1.14, 9.749], [7.331, 5.355, 7.023], [10.032, 5.735, 15.566], [8.602, 1.874, 5.434], [4.019, 3.55, 9.811], [1.222, 7.476, 7.698], [6.362, 3.542, 5.374], [3.753, 7.246, 6.799], [2.174, 0.802, 6.588], [4.352, 6.275, 11.525], [5.979, 4.816, 6.304], [10.334, 9.829, 8.183], [5.356, 10.391, 7.473], [4.13, 4.898, 8.901], [1.809, 9.721, 6.56], [2.907, 6.934, 11.839], [3.988, 3.333, 11.43], [3.577, 0.885, 5.768], [9.227, 0.912, 10.22], [4.474, 4.733, 12.124], [9.557, 8.587, 12.023], [8.545, 7.534, 8.154], [8.573, 4.442, 21.367], [1.2, 3.491, 18.299], [3.321, 5.561, 21.663], [3.31, 2.641, 16.5], [6.81, 5.821, 19.526], [10.323, 0.31, 21.664], [8.282, 8.291, 17.278], [8.571, 6.968, 21.174], [6.646, 6.33, 15.165], [5.071, 2.978, 22.763], [5.063, 1.721, 21.18], [6.822, 6.934, 23.126], [3.321, 0.312, 21.665], [8.576, 0.26, 17.646], [6.823, 5.56, 21.658], [5.071, 8.227, 22.761], [3.324, 4.127, 23.193], [1.635, 7.375, 14.624], [3.124, 8.246, 18.709], [1.568, 6.968, 21.177], [8.561, 7.139, 19.024], [3.214, -0.692, 17.436], [5.162, 1.91, 19.079], [6.825, 4.126, 23.187], [1.57, 1.718, 21.182], [5.037, 5.494, 17.63], [6.783, -0.865, 17.774], [6.823, 0.31, 21.663], [10.322, 1.683, 23.135], [3.319, 6.934, 23.133], [6.822, -1.126, 23.19], [3.323, -1.124, 23.191], [5.071, -0.805, 21.371], [8.571, 1.718, 21.179], [8.832, 3.236, 17.8], [10.258, 4.609, 17.273], [8.504, 1.723, 19.058], [1.743, 1.803, 19.14], [5.068, 7.031, 19.024], [6.813, 8.326, 19.348], [10.437, 8.294, 18.613], [1.572, 8.223, 22.762], [8.572, 8.222, 22.76], [10.323, -1.127, 23.191], [5.827, 2.767, 17.236], [3.275, 5.814, 19.502], [5.346, 8.171, 17.3], [10.017, -0.926, 16.854], [10.257, 5.8, 19.476], [8.572, -0.807, 21.373], [3.109, 4.422, 17.548], [5.018, 1.503, 15.864], [10.321, 6.931, 23.129], [1.498, 7.01, 19.053], [3.555, 3.07, 19.131], [8.574, 2.976, 22.76], [6.797, 0.473, 19.455], [10.321, 4.125, 23.189], [9.198, 8.831, 15.128], [1.572, 2.975, 22.766], [3.342, 0.474, 19.444], [6.821, 1.686, 23.131], [5.899, 2.976, 14.31], [1.572, -0.808, 21.372], [1.574, 4.44, 21.373], [3.321, 1.685, 23.136], [10.324, 5.559, 21.66], [5.063, 6.97, 21.177], [10.352, 1.019, 19.576], [5.071, 4.444, 21.372], [10.211, 0.656, 15.485], [1.535, 5.86, 17.412], [7.616, 4.152, 13.278], [8.43, 5.772, 17.518], [1.402, 5.291, 14.808], [3.355, 0.374, 15.527], [2.186, 8.068, 15.481], [7.979, 8.341, 12.559], [1.509, 8.779, 16.36], [6.677, 0.307, 15.575], [6.838, 3.025, 19.525], [4.886, 6.597, 15.848], [1.582, 1.662, 15.778], [8.476, 0.142, 14.49], [6.777, 3.553, 13.779], [3.356, 5.263, 15.622], [1.513, 0.512, 17.525], [0.829, 3.542, 15.755], [8.424, 6.919, 15.653], [6.946, 4.347, 18.041], [1.176, 5.261, 12.875], [3.451, 8.202, 15.66], [5.0, 0.347, 17.583]]}, "run_times": ["melt and quench of 2 cells with the learned potential PET-MAD, 64 runs (165 atoms): 2,082 to 5,912 s each on 4 vCPUs (AMD EPYC, Intel Xeon).", "r²SCAN relaxation, 128 runs (165 atoms): 123 to 1,053 s each on 16 vCPUs (AMD EPYC, Intel Xeon).", "HSE06 single point, 4 runs (165 atoms): 531 to 640 s each on 16 vCPUs (AMD EPYC, Intel Xeon)."]}